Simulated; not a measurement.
{"formula": "Ca3Rh8B6", "space_group": "Fmmm", "property": "Bader charges", "method": {"name": "r²SCAN, with Bader's analysis of the density", "program": "our DFT code", "known_error": "In our tests on over 100 crystals, our DFT code's and VASP's mean charges of an element differed by 0.01 e in the median, and by about 0.3 e at most, in perchlorates, where our DFT code's match a calculation with all the electrons."}, "notes": ["Sites are numbered by element in the order of the structure's list, and are given only where an element's atoms differ by 0.05 e or more.", "A Bader charge is not an oxidation state: in a salt it's usually smaller, and in an alloy it also counts how the atoms share the space.", "Our own script averages the atoms' charges, and gives any maximum of the density on a bond between two like atoms of a non-metal or metalloid to those atoms.", "Electrons between the atoms, as in an electride, count as an atom's unless the density has a maximum there."], "values": {"mean_charges_e": {"Ca": 1.41, "Rh": -0.47, "B": -0.08}, "charges_of_unlike_sites_e": {"Rh1": -0.57, "Rh2": -0.52, "Rh3": -0.39}, "mean_basin_volumes_Å3": {"Ca": 12.7, "Rh": 17.3, "B": 8.6}}, "structure": {"cell": {"a": 5.499, "b": 9.726, "c": 17.01}, "sites": [["Ca", "4a", 0, 0, 0], ["Ca", "8i", 0, 0, 0.1821], ["Rh", "8f", 0.25, 0.25, 0.25], ["Rh", "8i", 0, 0, 0.4135], ["Rh", "16j", 0.25, 0.25, 0.0848], ["B", "8h", 0, 0.3335, 0], ["B", "16m", 0, 0.1601, 0.3288]], "relaxed_in": "r²SCAN", "starting_structure": "a measured one from the Crystallography Open Database"}, "ground_state": {"method": "r²SCAN", "program": "our DFT code", "energy_above_hull_meV_per_atom": 0, "magnetic_order": "none"}, "run_times": {"this_property": ["Our DFT code, r²SCAN single point with Bader charges (17 atoms, 405 k-points): 18 s on 16 vCPUs (AMD EPYC)."]}}